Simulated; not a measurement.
{"fragment": "SiH3Cl", "formula": "SiH3Cl", "face": "TiSi(210)", "about": "Part of a network of reactions for the thermal atomic layer deposition of TiSi on itself. The slab was cut from the crystal at rev-vdW-DF2's lattice (a = 6.520, b = 3.632, c = 4.994 Å), and is 8.2 Å thick, with its lowest 56% of atoms held and Si outermost. In rev-vdW-DF2 it had the lowest surface energy of 38 endings of 9 low-index faces that aren't polar, each in its smallest cell, at chemical potentials midway between those of the film's equilibria with its two neighbouring solids. In rev-vdW-DF2's tests of this slab with Cl, CO and an adatom, a finer k-mesh than the energies' moved an energy of adsorption by up to 0.005 eV (0.3%), a wider cell (where the site was the same) by 0.006 eV (0.4%), and more held layers by 0.03 eV (1.6%), where the percentages are of those energies' mean size.", "method": "Plane-wave PAW DFT. rev-vdW-DF2 made the structures and vibrations, from starts that learned potentials proposed, and r²SCAN+rVV10, optB88-vdW and RPBE are single points on those structures. optB88-vdW is close kin to rev-vdW-DF2, so their agreement shows little, and RPBE has no dispersion, so it binds large fragments too weakly. A star marks what is adsorbed. Each fragment is alone in its cell on a clean face, where a film that grows is crowded and rough. Energies are electronic, with no zero-point energy unless they say so. The slab is Ti32Si32, with its lowest 36 atoms held, in a cell of 0.97 nm² by 25 Å, with a dipole correction. Its k-mesh is 2×2 shifted for structures and 3×3 shifted for energies, which are extrapolated from a Gaussian smearing of 0.2 eV. Each energy had a search for lower electronic states. rev-vdW-DF2's also tested for a magnet, and the other methods have spin only where it found one. Free molecules and solids were relaxed in rev-vdW-DF2 too, in cells and meshes of their own, and each method has one cutoff for them and the slab. Atoms count as bonded within 1.22 times the sum of their covalent radii plus 0.1 Å, and hollows of different stacking aren't told apart. Wavenumbers are with the slab held still, so by the reduced mass the stretch of a bond to one of its atoms is too low, by up to about half where that atom is much the lighter.", "search": "The learned potential PET-MAD relaxed 40 starts, which were made by bringing the free molecule down onto the face, and as that could put its centre on the slab, 24 more that were docked. It then tried 16 changes to the lowest. Another learned potential relaxed 96 more starts. DFT relaxed 5 of the proposed structures.", "known_errors": ["Against 9 binding energies of H, O and small molecules on Ru, Rh and Ir, derived from measurements, the mean absolute error was 0.33 eV (29% of the mean size) in rev-vdW-DF2, 0.49 (43%) in r²SCAN+rVV10, 0.33 (29%) in optB88-vdW and 0.29 (25%) in RPBE. In rev-vdW-DF2, all of them were too strong. RPBE's error is mostly that of NH₃ and two alkanes, which it binds too weakly or not at all. In rev-vdW-DF2, 7 differences between them of over 0.2 eV (0.61 on average) were 25% off, and 100% had the right sign. So rev-vdW-DF2 missed our pass mark (0.2 eV and 25%, with differences under 50% off and 85% right in sign). Trends between faces are barely tested. No measured case had a halogen, a precursor or a large ligand, or was on Mo or a compound.", "A random 75 early fragments were searched again, about three times as hard and from another seed. In rev-vdW-DF2 that found a state over 0.1 eV lower (3% of a mean formation energy) in 6 of them, by at most 0.8 eV. The larger ones among them had had about 50 to 65 starts on PET-MAD, where later ones have 112."], "first_starts_that_became_something_else_on_PET-MAD": {"SiH3* + Cl*": 2}, "adsorption_energy_eV": {"reaction": "SiH3Cl(g) → SiH3Cl*", "rev-vdW-DF2": -1.45, "r²SCAN+rVV10": -1.47, "optB88-vdW": -1.34, "RPBE": -0.52, "range": "0.95 eV, 79% of their mean size (0.13 eV without RPBE)", "signs": "agree"}, "formation_energy_eV": {"reaction": "SiH4(g) + HCl(g) → SiH3Cl* + H2(g)", "rev-vdW-DF2": -2.21, "r²SCAN+rVV10": -2.26, "optB88-vdW": -2.13, "RPBE": -1.2, "range": "1.06 eV, 54% of their mean size (0.13 eV without RPBE)", "signs": "agree"}, "desorption": {"about": "Whole, by detailed balance with an ideal gas, assuming that every collision sticks with no barrier, on 15 sites a nm². It may react sooner. The adsorbate's atoms vibrate harmonically on a rigid slab, with imaginary modes and those under 50 cm⁻¹ raised to that, which understates the entropy of what is loosely bound.", "°C": [200, 300, 400], "rev-vdW-DF2_zero_point_change_on_adsorbing_eV": 0.0, "free_energy_of_adsorption_at_10_Pa_eV": {"rev-vdW-DF2": [-0.19, 0.07, 0.33], "r²SCAN+rVV10": [-0.21, 0.05, 0.31], "optB88-vdW": [-0.08, 0.18, 0.44], "RPBE": [0.74, 1.0, 1.26]}, "log10_rate_constant_per_s": {"rev-vdW-DF2": [2.0, 4.6, 6.4], "r²SCAN+rVV10": [1.8, 4.4, 6.2], "optB88-vdW": [3.1, 5.5, 7.2], "RPBE": [11.9, 12.8, 13.3], "range": [10.1, 8.4, 7.1], "range_without_RPBE": [1.3, 1.1, 1.0]}}, "in_rev-vdW-DF2": {"bonded": "Si to 1 Si and 2 Ti; H to 1 Ti (×2); Cl to 1 Ti", "bonds_to_the_slab_Å": {"Si1–Ti(s)": [2.54, 2.7], "Si1–Si(s)": [2.75], "H2–Ti(s)": [1.83], "H4–Ti(s)": [1.93], "Cl5–Ti(s)": [2.66]}, "own_bonds_Å": {"Si1–H2": 1.64, "Si1–H3": 1.49, "Si1–H4": 1.63, "Si1–Cl5": 2.28}, "bader_charge_e": -0.72, "bader_charges_e": {"Si1": 1.84, "H2": -0.59, "H3": -0.63, "H4": -0.62, "Cl5": -0.72}, "work_function_eV": {"clean": 4.59, "with_it": 4.75}, "d_band_centre_of_the_bonded_atoms_when_clean_eV": 1.03, "largest_move_of_a_slab_atom_Å": 0.2, "wavenumbers_cm-1": "95 109 147 212 264 295 488 572 677 735 1221 1333 1401 1467 2150", "poses_and_their_eV_above_it_on_the_structures_mesh": [["Si to 1 Si and 2 Ti; H to 1 Ti (×2); Cl to 1 Ti", 0.0], ["Si to 1 Si and 2 Ti; H to 1 Ti (×2); Cl to 1 Ti", 0.02], ["Si to 1 Si and 2 Ti; H to 1 Ti (×2)", 0.16], ["Si to 2 Si and 2 Ti; H to 1 Ti (×2)", 0.16]], "structure_Å": "Si1 0.00 0.00 1.47; H2 0.58 1.45 0.98; H3 0.69 -0.03 2.79; H4 -0.60 -1.51 1.49; Cl5 -1.89 1.11 2.12; Ti(s) 0.53 1.02 -0.80; Ti(s) -0.11 -2.03 -0.30; Si(s) 2.15 -0.88 0.00; Ti(s) -2.36 2.29 -0.21"}, "run_times": ["a search for a fragment's poses with the learned potential PET-MAD (69 atoms): 235 s on 16 vCPUs (AMD EPYC).", "relaxations with a learned potential, and not DFT (69 atoms): 11 s on one shared H100.", "rev-vdW-DF2 relaxation of a slab, 6 runs (64 to 69 atoms): 44 to 160 s each on 16 vCPUs (AMD EPYC, Intel Xeon).", "rev-vdW-DF2 single point on a slab, with a search for lower electronic states, 3 runs (64 to 69 atoms): 60 to 247 s each on 16 vCPUs (AMD EPYC, Intel Xeon).", "r²SCAN+rVV10 single point on a slab, with a search for lower electronic states, 2 runs (64 to 69 atoms): 137 to 346 s each on 16 vCPUs (Intel Xeon).", "optB88-vdW single point on a slab, with a search for lower electronic states, 2 runs (64 to 69 atoms): 30 to 72 s each on 16 vCPUs (AMD EPYC, Intel Xeon).", "RPBE single point on a slab, with a search for lower electronic states, 2 runs (64 to 69 atoms): 32 to 71 s each on 16 vCPUs (Intel Xeon).", "rev-vdW-DF2 force constants of an adsorbate by finite differences in the DFT code (69 atoms): 570 s on 16 vCPUs (Intel Xeon)."]}